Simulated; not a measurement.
{"formula": "Ag3Sn2Ge3P6", "space_group": "I-43m", "property": "point defect", "of": {"defect": "Ge vacancy"}, "method": {"name": "r²SCAN supercell at one k-point, searched from several starting structures in PBEsol, corrected for its size, and set against HSE06's band edges", "program": "VASP 6.6.1, with our DFT code for the band edges and the permittivity, and pydefect 0.10.1 for the correction", "known_error": "This sort of defect wasn't checked systematically, but donors' levels deeper than 0.1 eV were 0.4 eV from measured ones on average, and anion vacancies' 0.6 eV; formation energies were 0.5 eV off for Schottky and Frenkel pairs, nearly all in halides, and a like calculation of neutral oxygen vacancies was 0.8 eV off."}, "notes": ["Charges from +2 to −4 were calculated, in a supercell of 56 atoms whose images lie 10.5 Å apart. There, at one mean-value k-point, away from Γ, VASP relaxed 20 defect structures with PBEsol, and then, with r²SCAN, the best at each charge that the defect held. A relaxation stops, often at its first step in the second functional, once it is predicted to gain under 4 meV more in the first or 8 meV in the second, and that gain is counted. One that runs out of steps may have up to 50 meV left. The size correction (after Kumagai and Oba) uses a static permittivity of 19.5, from our DFT code's perturbation theory with r²SCAN. That functional gives this crystal a direct gap of only 0.35 eV, so the permittivity is a rough one, from a coarse k-mesh that avoids the points of high symmetry.", "Two or more of the vacancy's holes can bond the anions around it in many ways, and the search began from few of those. In our tests on cations' vacancies a wider one lowered some states by over 1 eV, and changed the stable charges of 25 of 38, mostly by adding a positive one low in the gap. So at the charges that hold that many holes the energy may be too high, and a stable charge or a level may be missing or wrong."], "caution": "Some of these results are doubtful; see the notes after them.", "structure": {"cell": {"a": 10.541}, "sites": [["Ag", "12e", 0.1941, 0, 0], ["Sn", "8c", 0.2064, 0.2064, 0.2064], ["Ge", "12d", 0.25, 0.5, 0], ["P", "24g", 0.1253, 0.1253, 0.6341]], "relaxed_in": "r²SCAN", "starting_structure": "a measured one from the Crystallography Open Database"}, "values": {"host_band_gap_eV": 0.5, "stable_charges": [0], "further_charges_may_be_stable": true, "transition_levels": [], "formation_energy_with_fermi_level_at_valence_band_top_eV": {"0": 1.06, "-4": 3.3}, "formation_energy_with_fermi_level_in_mid_gap_eV": 1.06, "growth_for_these_energies": {"favours_the_defect": "most", "chemical_potentials_from_elements_at_0_K_eV": {"Ge": -0.06}, "in_equilibrium_with": ["elemental Ag", "elemental Sn", "solid Ag₃SnP₇ from the Materials Project"]}, "opposite_growth": {"chemical_potentials_from_elements_at_0_K_eV": {"Ge": 0.0}, "in_equilibrium_with": ["elemental Ge"], "adds_to_formation_energy_eV": 0.06}}, "ground_state": {"method": "r²SCAN", "program": "our DFT code", "energy_above_hull_meV_per_atom": 0, "magnetic_order": "none"}, "notes_on_the_results": {"notes": ["Aligned by the mean electrostatic potential, HSE06's valence-band top lies 0.08 eV below r²SCAN's, and its conduction-band bottom 0.09 eV above r²SCAN's, whose gap is 0.33 eV with the supercell's settings. These values leave out spin–orbit coupling, which hardly changes the ground state's gap. Unless it is said below, a deep level stays put while those edges move, so its depth changes by that edge's shift.", "The defect is neutral at every Fermi level, with no level in the gap. No negative state was found to be stable in the gap (though the crossing (0/−4) lies only 0.06 eV inside the conduction band).", "At a charge of 0, one P atom nearby moves 2.3 Å, into the empty site, and then has 3 P at 2.22 Å.", "At a charge of −4 it or the atoms near it can rearrange, but the best such structure that was found misses being stable by 0.23 eV where it comes nearest: its 4 nearest P (at first 2.34 Å away) move about 0.2 Å inwards.", "The size correction reaches 2.0 eV, so the energy at a charge of −4 is less sure. At a charge of 0 it has in effect become P on Ge's site beside a vacancy of P. No barrier to that change was calculated, so a plain vacancy may persist, with other levels. Only the nearest neighbours are listed, so longer bonds may be left out.", "The remaining notes are on the crystal's structure and ground state.", "The ground state's band edges weren't searched for again with spin–orbit coupling, so its gap with that may be too wide.", "In r²SCAN, a gap as narrow as this crystal's is often half the real one, or less."]}, "run_times": {"this_property": ["Our DFT code, r²SCAN single point (28 atoms, 3×3×3 k-mesh): 25 s on 4 vCPUs (AMD EPYC).", "Our DFT code, HSE06 single point with band energies (28 atoms, 3×3×3 k-mesh, bands at 4 k-points): 2.5 min on 32 vCPUs (AMD EPYC).", "Our DFT code, r²SCAN single point with band energies (28 atoms, 32 k-points, bands at 4 k-points): 43 s on 4 vCPUs (AMD EPYC).", "Our DFT code, r²SCAN DFPT permittivity and Born charges with their ground state (28 atoms, 3×3×3 k-mesh): 13 min on 16 vCPUs (AMD EPYC).", "Our DFT code, r²SCAN DFPT Γ-point phonons with their ground state (28 atoms, 3×3×3 k-mesh): 43 min on 16 vCPUs (AMD EPYC).", "pydefect, finite-size charge corrections, 17 runs: 2 to 3 s each on 4 vCPUs, summing to 41 s.", "Its runs, timed or not, include those on the perfect crystal, and any on an element, but not those behind its hull of competing phases."]}}